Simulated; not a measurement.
{"formula": "Ba2SrWO6", "space_group": "C2/m", "property": "phonon spectrum", "method": {"name": "harmonic phonons by finite displacements in r²SCAN", "program": "Our DFT code for the forces and phonopy 4.13 for the interpolation, with our own scripts for the force constants and sums", "known_error": "In our tests of r²SCAN, 11 of 136 crystals with a measured structure had an imaginary mode, and in 7 crystals whose lowest mode was at 20i to 73i cm⁻¹, VASP's lay within 9 cm⁻¹ of it."}, "notes": ["The force constants are from frozen waves at 6 distinct wavevectors, on a superlattice that is at least 12 Å across.", "The LO–TO splitting is from Born charges and ε∞ found by perturbation theory in our DFT code with r²SCAN.", "The zone's boundary is listed only where a wave doubles the cell.", "The dispersion's lines are in the reciprocal axes of the conventional cell, and run from Γ up to the wave that doubles the primitive cell. A point with * is interpolated, which is least sure for the lowest branches, and can make a real mode imaginary. At ζ = 0 the longitudinal modes have their shift for that direction. A mode with * that lies below the lowest calculated one may be the interpolation's own error.", "A negative frequency is an imaginary one.", "Wavevectors q are in the reciprocal axes of the conventional cell.", "The values leave out spin–orbit coupling.", "The remaining notes are on the crystal's structure and ground state.", "In a wide-gap oxide of Ti, V, Nb, Ta, Mo or W, the gap in r²SCAN is typically 0 to 15% below the measured edge of absorption, by our tests."], "caution": "Some of these results are doubtful; see the notes after them.", "structure": {"cell": {"a": 10.444, "b": 6.036, "c": 6.138, "beta": 125.03}, "sites": [["Ba", "4i", 0.2477, 0, 0.7409], ["Sr", "2a", 0, 0, 0], ["W", "2d", 0, 0.5, 0.5], ["O", "4i", 0.2815, 0, 0.2089], ["O", "8j", 0.0404, 0.2749, 0.3233]], "relaxed_in": "r²SCAN", "starting_structure": "a calculated one from the Materials Project"}, "values": {"has_imaginary_modes": true, "most_imaginary_frequency_cm-1": -21, "most_imaginary_at": "q = (1, 0, 0)", "highest_frequency_cm-1": 814, "optical_frequencies_at_gamma_cm-1": [60, 72, 89, 98, 103, 107, 108, 120, 165, 171, 181, 189, 189, 220, 258, 277, 292, 302, 398, 405, 420, 544, 547, 561, 579, 581, 812], "frequencies_at_zone_boundary_cm-1": {"q = (1, 0, 0)": [-21, 56, 57, 80, 83, 87, 98, 109, 110, 112, 131, 163, 170, 194, 202, 205, 246, 247, 314, 339, 379, 402, 407, 445, 544, 548, 580, 583, 671, 809], "q = (0, 0, 1/2)": [43, 51, 56, 65, 79, 81, 86, 103, 121, 134, 142, 163, 178, 181, 184, 201, 227, 260, 298, 304, 387, 397, 410, 447, 549, 560, 577, 584, 698, 807], "q = (1/2, 1/2, 0)": [44, 60, 71, 74, 83, 83, 104, 114, 132, 134, 138, 162, 178, 187, 202, 212, 239, 242, 308, 321, 387, 389, 407, 432, 548, 558, 576, 587, 702, 806], "q = (1, 0, 1/2)": [52, 62, 65, 65, 70, 80, 85, 107, 124, 131, 143, 172, 179, 179, 182, 204, 238, 247, 292, 315, 391, 404, 412, 440, 553, 553, 577, 582, 702, 807], "q = (1/2, 1/2, 1/2)": [61, 65, 70, 72, 77, 87, 90, 90, 108, 121, 167, 168, 173, 186, 190, 202, 233, 250, 322, 327, 384, 393, 412, 441, 543, 547, 572, 587, 677, 807]}, "dispersion_cm-1": {"(ζ, 0, 0)": {"ζ = 0": [0, 0, 0, 60, 72, 89, 98, 107, 108, 119, 125, 165, 181, 189, 189, 203, 220, 259, 277, 302, 393, 398, 405, 420, 547, 560, 579, 581, 692, 812], "ζ = 1/2*": [-29, 42, 62, 80, 84, 85, 95, 103, 114, 116, 136, 165, 171, 193, 197, 202, 233, 253, 293, 318, 390, 399, 409, 428, 550, 566, 576, 587, 692, 813], "ζ = 7/12*": [-31, 47, 62, 81, 84, 87, 99, 102, 114, 116, 140, 157, 171, 194, 199, 202, 237, 252, 298, 323, 388, 401, 408, 433, 549, 564, 576, 587, 689, 813], "ζ = 1": [-21, 56, 57, 80, 83, 87, 98, 109, 110, 112, 131, 163, 170, 194, 202, 205, 246, 247, 314, 339, 379, 402, 407, 445, 544, 548, 580, 583, 671, 809]}, "(0, ζ, 0)": {"ζ = 0": [0, 0, 0, 60, 72, 98, 103, 107, 108, 120, 120, 171, 174, 189, 189, 198, 223, 258, 292, 302, 379, 398, 405, 420, 544, 561, 579, 581, 692, 812], "ζ = 1/2*": [50, 54, 69, 72, 84, 92, 99, 106, 125, 125, 144, 172, 174, 185, 193, 218, 242, 245, 314, 323, 359, 406, 414, 427, 541, 552, 569, 587, 692, 804], "ζ = 1": [-21, 56, 57, 80, 83, 87, 98, 109, 110, 112, 131, 163, 170, 194, 202, 205, 246, 247, 314, 339, 379, 402, 407, 445, 544, 548, 580, 583, 671, 809]}, "(0, 0, ζ)": {"ζ = 0": [0, 0, 0, 60, 72, 89, 98, 105, 107, 108, 130, 165, 174, 181, 189, 211, 220, 258, 277, 297, 398, 405, 405, 420, 547, 553, 579, 581, 696, 812], "ζ = 1/12*": [-2, 16, 28, 61, 74, 89, 97, 105, 107, 107, 126, 165, 174, 182, 187, 213, 221, 258, 278, 297, 398, 404, 405, 422, 546, 554, 579, 581, 696, 812], "ζ = 1/4*": [19, 44, 67, 69, 85, 89, 95, 96, 111, 114, 115, 168, 170, 184, 186, 213, 225, 259, 285, 299, 394, 400, 407, 434, 546, 558, 580, 581, 697, 810], "ζ = 1/2": [43, 51, 56, 65, 79, 81, 86, 103, 121, 134, 142, 163, 178, 181, 184, 201, 227, 260, 298, 304, 387, 397, 410, 447, 549, 560, 577, 584, 698, 807]}}, "density_of_states": {"bin_width_cm-1": 50, "percent_of_modes": [3, 20, 13, 14, 8, 3, 6, 6, 7, 0, 3, 10, 0, 3, 0, 0, 3], "percent_imaginary": 0.1}, "mean_frequency_cm-1": null, "zero_point_energy_meV_per_atom": null, "vibrational_entropy_J_per_K_mol_atoms": null, "isochoric_heat_capacity_J_per_K_mol_atoms": null}, "ground_state": {"method": "r²SCAN", "program": "our DFT code", "energy_above_hull_meV_per_atom": 0, "magnetic_order": "none"}, "notes_on_the_results": {"notes": ["There are imaginary modes at 1 of the 6 wavevectors that were calculated. The lowest calculated mode is 21i cm⁻¹ at the zone-boundary point q = (1, 0, 0). It has 59% of its kinetic energy on Ba and 41% on O, and moves the atoms mostly along b. O moves furthest. So the crystal would probably distort at 0 K, unless zero-point motion prevents it. Heat can make such a structure stable, which harmonic phonons can't show.", "The optical frequencies at Γ are without the shift of the longitudinal modes, which takes none above the highest.", "The sums over the modes don't count as values, since they need every mode to be real. With every imaginary mode, which is 0.1% of all, taken as a real one of the same size, the sums over the zone give a mean frequency of 280 cm⁻¹, a zero-point energy of 52.1 meV per atom, and at 298 K an entropy of 27.6 and a heat capacity of 20.7 J/(K·mol of atoms). The lowest gap in the spectrum runs from 261 to 277 cm⁻¹."]}, "run_times": {"this_property": ["Our DFT code, r²SCAN single point, 23 runs (10 atoms, 128 k-points): 14 to 22 s each on 4 vCPUs (AMD EPYC), summing to 7.3 min.", "Our DFT code, r²SCAN single point, 62 runs (20 atoms, 64 k-points): 10 to 20 s each on 16 vCPUs (AMD EPYC), summing to 15 min.", "Our DFT code, r²SCAN DFPT permittivity and Born charges with their ground state (10 atoms, 4×4×4 k-mesh, further k-points of its own for the field's response): 11 s on 16 vCPUs (AMD EPYC).", "phonopy, phonon spectrum and thermal properties from given force constants (10 atoms): 4 s on 4 vCPUs (AMD EPYC).", "phonopy, phonon density of states from given force constants (10 atoms): 3 s on 4 vCPUs (AMD EPYC).", "phonopy, phonon dispersion from given force constants (10 atoms): 1 s on 4 vCPUs (AMD EPYC).", "Together these used 4.4 vCPU-hours."]}}